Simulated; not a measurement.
{"formula": "Ca3Pd8Cu", "space_group": "R3m", "property": "optical response and colour of a metal", "method": {"name": "r²SCAN", "program": "dft", "known_error": "In our tests on 21 metals, its reflectance near 633 nm missed the measured one by 4 percentage points in the median, but by 19 to 28 in copper, TiN and AuAl₂, and in an earlier test by 38 in VN."}, "notes": ["The spectrum is that of independent particles, without local fields or spin–orbit coupling. The free electrons' damping isn't calculated, but taken as 0.1 eV. The transitions between bands are smeared by 0.1 eV, and their lifetimes, which would smooth peaks and dips, are left out.", "A reflectance is a flat surface's at normal incidence, and the colour is that of its mirror reflection in daylight. They and ε are means over polarisations. The film is free-standing and has that mean ε, and the sunlight is AM1.5G. The sphere is far smaller than the wavelength, and a value for a range is a mean over photon energy.", "The lowest plasmon is taken as the first energy at which ε₁ rises through zero with an ε₂ under 2, or under 5 if that zero is sharp. The strongest peak of energy loss can lie far higher. Over 8 eV ε₁ often grazes zero, so the plasmon can be many eV wide, and another zero could have counted. Its energy hasn't been tested against measurement."], "structure": {"cell": {"a": 5.361, "c": 26.159}, "sites": [["Ca", "3a", 0, 0, 0], ["Ca", "3a", 0, 0, 0.1301], ["Ca", "3a", 0, 0, 0.518], ["Pd", "3a", 0, 0, 0.3174], ["Pd", "3a", 0, 0, 0.8179], ["Pd", "9b", 0.1669, 0.8331, 0.4004], ["Pd", "9b", 0.1667, 0.8333, 0.9021], ["Cu", "3a", 0, 0, 0.6479]], "relaxed_in": "r²SCAN", "starting_structure": "a calculated one from the Alexandria database"}, "values": {"unscreened_plasma_energy_of_free_electrons_eV": 3.53, "least_unscreened_plasma_energy_over_polarisations_eV": 3.22, "polarisation_of_plasmon_and_onset": "across c", "lowest_plasmon_eV": 9.14, "interband_onset_eV": null, "reflectance_percent": {"450 nm": 50, "550 nm": 55, "633 nm": 61, "650 nm": 61}, "permittivity_at_633_nm": {"ε1": -7.2, "ε2": 15}, "interband_ε2": {"0.5 eV": 69, "0.75 eV": 50, "1 eV": 41, "1.25 eV": 34, "1.5 eV": 24, "2 eV": 15, "3 eV": 10, "5 eV": 5.0}, "plasmonic_quality_−ε1/ε2_at_633_nm": 0.48, "colour_CIELAB": {"L*": 80, "a*": 2, "b*": 6, "C*": 6}, "sunlight_absorbed_by_an_opaque_piece_percent": 37, "daylight_through_a_10_nm_film_percent": 32, "width_of_hyperbolic_range_eV": 0.0, "absorption_of_a_small_sphere_in_water_um2_per_um3": {"400 to 700 nm": 22, "700 to 1350 nm": 4.9}, "mean_interband_ε2_from_800_to_2500_nm": 41}, "ground_state": {"method": "r²SCAN", "program": "dft", "energy_above_hull_meV_per_atom": 65, "magnetic_order": "none"}, "notes_on_the_results": {"notes": ["The free electrons' plasma energy is 3.53 eV (3.7 across c and 3.2 along c). The plasmon is given for light polarised across c, where the crystal conducts best. With the transitions between bands, the lowest plasmon lies at 9.14 eV, where that polarisation's ε₁ rises through zero and ε₂, with the free electrons' part, is 1.1.", "For light polarised across c, the ε₂ of the transitions between bands is already over 1 at 0.3 eV, the lowest energy that is looked at, so no onset is given. A clear window, in which it stays under 1 just above the plasmon, is looked for only where the plasmon lies under 5 eV.", "At 633 nm, depending on the polarisation, it reflects 60% across c and 63% along c, a contrast of 3 points.", "The absorption of a small sphere of it in water has no strong, clear peak between 0.5 and 5 eV, but rises to 88 μm² per μm³ by 5 eV. The sphere's plasmon needs ε₁ near −3.5 and a small ε₂."]}, "run_times": {"this_property": ["r²SCAN single point with independent-particle optics (12 atoms, 256 k-points, 217 bands, k·p interpolation between the k-points): 5.0 min on 4 vCPUs (Intel Xeon)."]}}